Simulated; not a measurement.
{"formula": "Na3Ag2IrO6", "space_group": "C2/m", "property": "orbital make-up of the electronic states", "method": {"name": "r²SCAN, with Löwdin's projections of the states", "program": "our DFT code", "known_error": "In our tests on 61 crystals, our DFT code and VASP agreed within 0.05 eV on a centre and 1 point on a share nine times in ten, but another choice of orbitals often changes a share by 10 to 60% of itself, and typically moves a centre by 0.1 eV, or by 0.3 for an early metal's d and 0.7 for a metal's p."}, "notes": ["Our DFT code projects the states on free atoms' orbitals, made orthogonal by Löwdin's method, and our own script averages over energy, so counts and shares are approximate.", "A shell's centre is the mean energy of the middle 80% of its filled states, over all its element's atoms, and its marks are the means around their 10% and 90% points. Its count includes its share of the bonds, so a formally empty shell has one too.", "What a shell has below the lowest energy that is counted, as in the 2s bands of N, O and F, is left out, so its count can be short.", "Energies are from the Fermi level, and states are counted down to −12 eV. A shell may have gaps between its marks, so its centre is a mean and needn't be a level. Weight in a distant band can pull a mark far out, and the centre too.", "Densities of states are of both spins, and are converged to about 5%, except beside narrow peaks and in dips. Those at the Fermi level are averaged over about 0.1 eV, so beside a steep edge they take in its tail.", "The rest of the states lies in shells that aren't named, such as most elements' outer s, or in no orbital, as between the atoms. Most metals' empty p shells aren't projected on, so their neighbours' counts and shares take in part of that weight.", "These states are calculated without spin–orbit coupling, which would split Ir 5d.", "The remaining notes are on the crystal's structure and ground state.", "Without a U, r²SCAN can turn an insulating oxide or halide with moments into a metal.", "The magnetic orders were compared without spin–orbit coupling, which is strong on Ir, and can change which is lowest.", "r²SCAN can give a metal moments that are too large, or that the real one lacks, and can choose the wrong order."], "values": {"filled_shells": {"Ag 4d": {"electrons_per_atom": 9.6, "centre_eV": -3.12, "lower_mark_eV": -4.9, "upper_mark_eV": -1.2}, "Ir 5d": {"electrons_per_atom": 6.1, "centre_eV": -5.28, "lower_mark_eV": -7.0, "upper_mark_eV": -1.0}, "O 2p": {"electrons_per_atom": 5.0, "centre_eV": -3.5, "lower_mark_eV": -6.4, "upper_mark_eV": -1.0}}, "states_at_the_fermi_level_per_eV_per_atom": 0.27, "mean_states_per_eV_per_atom_in_ranges_from_the_fermi_level": {"−1.5 to 0 eV": 0.51, "−0.3 to 0 eV": 0.25, "0 to 0.3 eV": 0.39, "0 to 1.5 eV": 0.22}, "shares_at_the_fermi_level_percent": {"O 2p": 52, "Ag 4d": 31, "Ir 5d": 12, "the rest": 5}, "states_at_the_fermi_level_per_eV_per_atom_of_its_element": {"Ag 4d": 0.5, "Ir 5d": 0.4, "O 2p": 0.28}}, "structure": {"cell": {"a": 6.034, "b": 9.614, "c": 5.678, "beta": 114.71}, "sites": [["Na", "2a", 0, 0, 0], ["Na", "4g", 0, 0.3268, 0], ["Ag", "4h", 0, 0.1666, 0.5], ["Ir", "2d", 0, 0.5, 0.5], ["O", "4i", 0.2899, 0, 0.6837], ["O", "8j", 0.2029, 0.3564, 0.7306]], "relaxed_in": "r²SCAN", "starting_structure": "a calculated one, made by putting other elements into a structure from the Materials Project or the Crystallography Open Database and relaxing it with the learned potential PET-OMat"}, "ground_state": {"method": "r²SCAN", "program": "our DFT code", "energy_above_hull_meV_per_atom": 56, "magnetic_order": "antiferromagnetic"}, "notes_on_the_results": {"notes": ["Within 1.5 eV of the Fermi level the density of states, per eV and atom and averaged over about 0.1 eV, is highest (0.82) at −1.00 eV. It stays above half of that from −1.58 to −0.48 eV, which reaches beyond those 1.5 eV. Within 1.5 eV of the Fermi level it is lowest (0.000) at the upper end of that range."]}, "run_times": {"this_property": ["Our DFT code, r²SCAN single point with density of states (24 atoms, 150 k-points, 1,100-point k-mesh for the density of states, spin-polarised): 3.7 min on 16 vCPUs (Intel Xeon)."]}}